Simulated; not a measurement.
{"formula": "Y4MnS7", "space_group": "Cm", "property": "Bader charges", "method": {"name": "r²SCAN, with Bader's analysis of the density", "program": "our DFT code", "known_error": "In our tests on over 100 crystals, our DFT code's and VASP's mean charges of an element differed by 0.01 e in the median, and by about 0.3 e at most, in perchlorates, where our DFT code's match a calculation with all the electrons."}, "notes": ["Sites are numbered by element in the order of the structure's list, and are given only where an element's atoms differ by 0.05 e or more.", "A Bader charge is not an oxidation state: in a salt it's usually smaller, and in an alloy it also counts how the atoms share the space.", "Our own script averages the atoms' charges, and gives any maximum of the density on a bond between two like atoms of a non-metal or metalloid to those atoms.", "The remaining notes are on the crystal's structure and ground state.", "r²SCAN can choose the wrong magnetic order, or give one to a crystal that really has none."], "caution": "The crystal's structure or ground state is in some doubt; see the notes after the results.", "values": {"mean_charges_e": {"Y": 2.03, "Mn": 1.31, "S": -1.35}, "charges_of_unlike_sites_e": {"S1": -1.31, "S2": -1.35, "S3": -1.36, "S4": -1.33, "S5": -1.37, "S6": -1.37, "S7": -1.36}, "mean_basin_volumes_Å3": {"Y": 14.4, "Mn": 11.8, "S": 27.8}}, "structure": {"cell": {"a": 12.553, "b": 3.806, "c": 11.473, "beta": 105.22}, "sites": [["Y", "2a", 0, 0, 0], ["Y", "2a", 0.1179, 0, 0.4387], ["Y", "2a", 0.3073, 0, 0.2023], ["Y", "2a", 0.6929, 0, 0.7967], ["Mn", "2a", 0.8893, 0, 0.5846], ["S", "2a", 0.0368, 0, 0.7822], ["S", "2a", 0.2724, 0, 0.6525], ["S", "2a", 0.3393, 0, 0.9534], ["S", "2a", 0.5041, 0, 0.5167], ["S", "2a", 0.6602, 0, 0.0578], ["S", "2a", 0.7483, 0, 0.3667], ["S", "2a", 0.9642, 0, 0.2216]], "relaxed_in": "r²SCAN", "starting_structure": "a calculated one from the Materials Project"}, "ground_state": {"method": "r²SCAN", "program": "our DFT code", "energy_above_hull_meV_per_atom": 34, "magnetic_order": "antiferromagnetic"}, "notes_on_the_results": {"notes": ["The remaining notes are on the crystal's structure and ground state.", "Without a U, the gap in r²SCAN of a compound with moments on an open d shell can be several times too narrow."]}, "run_times": {"this_property": ["Our DFT code, r²SCAN single point with Bader charges (24 atoms, 80 k-points, spin-polarised): 91 s on 16 vCPUs (AMD EPYC)."]}}